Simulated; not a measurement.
{"formula": "K2Sn2O3", "space_group": "R-3m", "property": "surface energy and band edges", "of": {"face": "(0 1 -1 5)", "termination": "half a plane of KO, with Sn at 0.73 Å beneath it as cut"}, "method": {"name": "r²SCAN on a slab, with HSE06 for the band edges that are marked so", "program": "dft", "known_error": "In our tests on ten faces, ionisation energies were on average 0.4 eV off in HSE06 and 0.8 in r²SCAN, and up to 1.1 and 1.7 too low (MgO), and seven faces' affinities 0.3 and 0.4 eV off on average, and up to 0.9 and 1.2; the surface energy is untested."}, "notes": ["The band edges are the crystal's own, and leave out the face's states in the gap.", "The cut leaves half of one plane on each side, and a face that ends in a whole plane can have very different values.", "The cut breaks 11.8 K–O (2.94 to 3.01 Å) and 1.7 Sn–O (2.04 Å) bonds per nm², for the two new faces together.", "The slab is bare and stoichiometric. A learned potential (PET-OMat) chose its cut and starting positions, from which r²SCAN relaxed it, with its middle held. A reconstruction may have been missed.", "The remaining notes are on the crystal's structure and ground state.", "The gap in r²SCAN is typically 20 to 30% too narrow, by our tests.", "With spin–orbit coupling a gap in r²SCAN is usually too narrow, so it needn't be nearer the real one than the gap without."], "caution": "Some of these results are doubtful; see the notes after them.", "structure": {"cell": {"a": 6.014, "c": 14.265}, "sites": [["K", "3a", 0, 0, 0], ["K", "3b", 0, 0, 0.5], ["Sn", "6c", 0, 0, 0.2416], ["O", "9d", 0.5, 0, 0.5]], "relaxed_in": "r²SCAN", "starting_structure": "a measured one from the Crystallography Open Database", "slab": {"atoms": 98, "thickness_A": 17.5, "surface_cell": {"a": 6.01, "b": 19.8, "gamma": 90.0}}}, "values": {"surface_energy_J_per_m2": 0.47, "ionisation_energy_eV": 3.33, "electron_affinity_eV": 1.97, "ionisation_energy_hse06_eV": 3.5, "electron_affinity_hse06_eV": 1.77, "gap_at_face_eV": 0.3, "empty_surface_states_below_conduction_bottom_eV": 1.05, "tensile_surface_stress_averaged_over_directions_N_per_m": 0.1, "outer_atoms_move_out_from_slab_middle_A": {"O": -0.2, "K": 0.05}}, "ground_state": {"method": "r²SCAN", "program": "dft", "energy_above_hull_meV_per_atom": 5, "magnetic_order": "none"}, "notes_on_the_results": {"notes": ["The values leave out spin–orbit coupling, which takes the crystal's gap from 1.36 to 1.25 eV, and can move both band edges.", "Another cut of this face, which the learned potential puts about as low or lower, wasn't calculated to the end or failed a check.", "The remaining notes are on the crystal's structure and ground state.", "The crystal lies 5 meV per atom above another structure of this formula, one from the Materials Project in space group I2_13."]}, "run_times": {"this_property": ["The learned potential PET-OMat, first guess at the structure, which DFT may not use (7 atoms): 12 s on 4 vCPUs (Intel Xeon).", "The learned potential PET-OMat, screening and relaxations of candidate slabs, 3 runs (at most 128 atoms): from 2.2 min (1 face) to 5.8 min (12 faces) on 16 vCPUs, summing to 11 min.", "r²SCAN relaxation in a fixed cell, 8 runs (cell with vacuum): from 20 s (42 atoms, 6 k-points, 5 steps) to 4.5 min (98 atoms, 8 k-points, 8 steps) on 16 vCPUs (Intel Xeon), summing to 13 min.", "r²SCAN single point, 15 runs: from 18 s (70 atoms, 3 k-points, cell with vacuum) to 3.7 min (49 atoms, 81 k-points, cell with vacuum) on 16 vCPUs (Intel Xeon), summing to 15 min.", "r²SCAN single point, 7 runs: from 9 s (7 atoms, 80 k-points) to 54 s (28 atoms, 9 k-points, cell with vacuum) on 4 vCPUs (Intel Xeon), summing to 3.3 min.", "r²SCAN single point with band energies, 4 runs (cell with vacuum): from 47 s (42 atoms, 25 k-points, bands at 22 k-points) to 6.0 min (84 atoms, 15 k-points, bands at 18 k-points) on 16 vCPUs (Intel Xeon), summing to 12 min.", "r²SCAN single point with band energies, 2 runs (7 atoms, bands at 1 k-point): 6 s (98 k-points) and 6 s (4×4×4 k-mesh) on 4 vCPUs (Intel Xeon).", "HSE06 single point with band energies (7 atoms, 98 k-points, bands at 1 k-point): 12 s on 16 vCPUs (AMD EPYC).", "HSE06 single point, 4 runs (cell with vacuum): from 65 s (42 atoms, 4 k-points) to 5.2 min (56 atoms, 6 k-points) on 16 vCPUs (Intel Xeon), summing to 11 min.", "Together these used 17 vCPU-hours.", "These runs were for 5 cuts of its faces together."]}}